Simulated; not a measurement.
{"formula": "La11Mg9Ag4", "space_group": "Cmmm", "property": "magnetic ground state among collinear orders", "method": {"name": "r²SCAN", "program": "dft", "known_error": "On metals with no moment on V to Ni or in an f shell in our tests, it told rightly whether a magnet has a net moment or is an antiferromagnet in 4 of 7, gave moments to 7 of 18 that have no magnetic order, and made weak magnets' moments several times too large. Its competing phases and elements may have used any of our builds. Put on one zero, their energies agreed within 0.13 meV per atom in nine of ten, but about one magnetic run in fifty ended in another state."}, "notes": ["The moments are spins alone, and a site's is that within a sphere whose radius is about 0.4 of its atom's shortest bond.", "A label such as La3 counts that element's sites, in the structure's order.", "The polarisation is averaged over about 0.1 eV."], "caution": "Some of these results are doubtful; see the notes after them.", "values": {"magnetic_order": "ferromagnetic", "kind_of_order_is_decided_in_this_method": false, "net_moment_μB_per_formula_unit": 0.52, "magnetisation_T": 0.009, "site_moments_μB": {"La3": 0.05}, "spin_polarisation_at_fermi_level_percent": 1}, "structure": {"cell": {"a": 15.633, "b": 23.576, "c": 3.871}, "sites": [["La", "2a", 0, 0, 0], ["La", "4g", 0.2983, 0, 0], ["La", "4i", 0, 0.1615, 0], ["La", "4i", 0, 0.371, 0], ["La", "8p", 0.2342, 0.1773, 0], ["Mg", "2c", 0.5, 0, 0.5], ["Mg", "8q", 0.1017, 0.266, 0.5], ["Mg", "8q", 0.1437, 0.0724, 0.5], ["Ag", "8q", 0.1543, 0.3991, 0.5]], "relaxed_in": "r²SCAN", "starting_structure": "a calculated one from the Alexandria database"}, "ground_state": {"method": "r²SCAN", "program": "dft", "energy_above_hull_meV_per_atom": 12}, "notes_on_the_results": {"notes": ["The magnetic order is undecided, since the lowest states are too close to rank with confidence. One of them has no moments, and the values are for another. DFT often gives a metal weak moments that the real one lacks, so this one's may not be real.", "No state is clearly lower than this one, of those found from seven collinear starts. With the full k-points, and relaxed only where that promised a gain, the best other state, which has no moments, lies 0.4 meV per magnetic atom higher. One rougher run, whose opposed spins are slight within the atomic spheres, ended 0.3 meV per magnetic atom below parallel spins, and isn't counted among the other states. The atoms that count as magnetic here are 6/11 of the La."]}}